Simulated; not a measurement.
{"formula": "InSnSb", "space_group": "P3m1", "property": "electron–phonon coupling and superconductivity", "method": {"name": "Harmonic phonons and their coupling to the electrons by linear response in PBEsol, with spin–orbit coupling, and then the isotropic Eliashberg equations, with an assumed μ* of 0.13, the conventional value (arXiv:cond-mat/9604124), which we take at the phonons' root mean square energy", "program": "dft", "known_error": "In our tests on 11 heavy superconductors it gave 0.4 to 3.4 times the measured transition temperatures, and typically 0.8 times."}, "notes": ["The mesh of phonons stands for a supercell 13 Å wide. The electrons' smearing of 0.4 eV, with which the phonons were calculated, can hide a weak charge-density wave. For the sums over the Fermi surface, the phonons and their coupling were interpolated onto a much denser mesh.", "Our own script gets the gap at 0 K, which is Δ and not 2Δ, from the isotropic transition by Mitrović's fit, the coherence length from that gap, and the penetration depth from λ and the plasma energy, as means over directions for a crystal without defects.", "It's in PBEsol since we don't run r²SCAN's linear response with spin–orbit coupling."], "caution": "Some of these results are doubtful; see the notes after them.", "structure": {"cell": {"a": 4.281, "c": 5.438}, "sites": [["In", "1a", 0, 0, 0], ["Sn", "1b", "1/3", "2/3", 0.3588], ["Sb", "1c", "2/3", "1/3", 0.6628]], "relaxed_in": "r²SCAN+rVV10", "starting_structure": "a calculated one from the Alexandria database"}, "values": {"electron_phonon_coupling_lambda": 0.68, "lambda_by_the_element_that_moves": {"In": 0.23, "Sn": 0.23, "Sb": 0.22}, "three_lowest_branches_share_of_lambda_percent": 55, "most_strongly_coupled_share_of_the_zone_that_gives_half_of_lambda_percent": 40, "superconducting_temperature_K": 1.7, "superconducting_temperature_at_other_mu_star_K": {"0.10": 2.4, "0.16": 1.2}, "superconducting_temperature_anisotropic_K": 1.7, "superconducting_temperature_by_mcmillans_formula_K": 2.0, "superconducting_temperature_by_allen_and_dynes_formula_K": 2.0, "superconducting_gap_meV": 0.27, "gap_spread_percent": 34, "london_penetration_depth_nm": 40, "coherence_length_nm": 500, "sommerfeld_coefficient_with_phonon_enhancement_mJ_per_K2_per_mol_of_formula_units": 4.5, "states_of_both_spins_at_fermi_level_per_eV_per_atom": 0.38, "plasma_energy_eV": 6.3, "root_mean_square_fermi_speed_1e6_m_per_s": 1.08, "coupling_weighted_logarithmic_mean_phonon_energy_meV": 6.9, "coupling_weighted_root_mean_square_phonon_energy_meV": 9.4, "lambda_times_mean_square_phonon_energy_meV2": 61, "phonon_energy_below_which_half_of_lambda_lies_meV": 7.1, "highest_phonon_energy_meV": 17}, "measured": ["Measured on InSbSn (A5, I41/amd): superconducting temperature 2.5 K."], "ground_state": {"method": "r²SCAN+rVV10", "program": "dft", "energy_above_hull_meV_per_atom": 110, "magnetic_order": "none"}, "notes_on_the_results": {"notes": ["The values aren't for the structure given, but for the one to which it relaxes again in PBEsol without dispersion forces or spin–orbit coupling, where its volume is 1.2% smaller.", "The anisotropic transition temperature is from equations that let the gap vary over the Fermi surface, and follow the density of states away from the Fermi level. At a quarter of that temperature, the middle 90% of the states at the Fermi level have gaps of 0.23 to 0.32 meV, a spread of 34% of their mean.", "With an eighth of the points on the mesh for the Fermi surface, λ comes out within 1%, and the transition within 0.1 K. The full mesh's density of states is within 3% of the converged one. The phonons' own mesh wasn't refined. At q = (0.5, 0, 0) and q = (0.5, 0, 0.5) in the reciprocal axes of the cell that is given, where a distortion would double the primitive cell, the phonons are merely interpolated, so an instability there could be missed."]}, "run_times": {"this_property": ["PBEsol single point (3 atoms, 135 k-points): 4 s on 4 vCPUs (Intel Xeon Platinum 8488C).", "PBEsol relaxation, 2 runs (3 atoms): 9 s (525 k-points, 5 steps) and 36 s (2,916 k-points, 6 steps) on 4 vCPUs (AMD EPYC).", "PBEsol+SOC DFPT electron–phonon coupling with its ground state, Boltzmann resistivity and Eliashberg equations (3 atoms, 486 k-points, 18-point q-mesh, 9,216-point fine k- and q-mesh): 27 min on 60 vCPUs (Intel Xeon).", "Together these used 27 vCPU-hours."]}}